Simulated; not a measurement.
{"formula": "HoIr2Si2", "space_group": "P4/nmm", "property": "surface energy and work function", "of": {"face": "(1 0 1)", "termination": "half a plane of Ho, with IrSi at 0.96 Å beneath it as cut"}, "method": {"name": "r²SCAN on a slab", "program": "our DFT code", "known_error": "In our r²SCAN tests, work functions were 0.2 eV too low on average and up to 0.7 (37 faces of 16 crystals), and five elements' mean surface energies within 21% of measurement; compounds' are untested."}, "notes": ["The surface stress is rough: in our test on one face of a metal, it went from 0.8 to 1.9 N/m with the mesh and the thickness.", "The cut leaves half of one plane on each side, and a face that ends in a whole plane can have very different values.", "The cut breaks 23.0 Ho–Si (3.14 to 3.17 Å), 13.8 Ho–Ir (3.11 to 3.22 Å), 9.2 Ir–Si (2.41 Å) and 4.6 Ir–Ir (2.89 Å) bonds per nm², for the two new faces together.", "The slab is bare and stoichiometric. A learned potential (PET-OMat) chose its cut and starting positions, from which r²SCAN relaxed it. A reconstruction may have been missed, and no other thickness was tried.", "The values leave out spin–orbit coupling.", "The remaining notes are on the crystal's structure and ground state.", "A real form can lie above another if it is made at high pressure or temperature. DFT can also misrank two forms, as r²SCAN puts rutile above anatase, and hcp Co above bcc.", "Ho is calculated as trivalent, with its 4f electrons held in the core, so their moment and levels are left out. Its PAW file is pslibrary's, regenerated with an added f projector that was set by agreement with VASP.", "The ground state's values with spin–orbit coupling are our DFT code's without it, plus the changes that VASP finds in r²SCAN, since our DFT code can't add it with our PAW files that hold 4f electrons in the core."], "caution": "The crystal's structure or ground state is in some doubt; see the notes after the results.", "structure": {"origin_choice": 2, "cell": {"a": 4.093, "c": 9.807}, "sites": [["Ho", "2c", 0.25, 0.25, 0.2536], ["Ir", "2a", 0.75, 0.25, 0], ["Ir", "2c", 0.25, 0.25, 0.6296], ["Si", "2b", 0.75, 0.25, 0.5], ["Si", "2c", 0.25, 0.25, 0.8693]], "relaxed_in": "r²SCAN", "starting_structure": "a calculated one from the Materials Project", "slab": {"atoms": 30, "thickness_A": 11.3, "surface_cell": {"a": 4.09, "b": 10.63, "gamma": 90.0}}}, "values": {"surface_energy_J_per_m2": 1.92, "work_function_eV": 3.79, "tensile_surface_stress_averaged_over_directions_N_per_m": 2.3, "outer_atoms_move_out_from_slab_middle_A": {"Ho": -0.35}}, "ground_state": {"method": "r²SCAN", "program": "our DFT code", "energy_above_hull_meV_per_atom": 29, "magnetic_order_without_4f_moments": "none"}, "notes_on_the_results": {"notes": ["Another cut of this face gives 1.97 J/m², as the mean of its two sides.", "The remaining notes are on the crystal's structure and ground state.", "The crystal lies 29 meV per atom above another structure of this formula, one from the Materials Project in space group I4/mmm."]}, "run_times": {"this_property": ["The learned potential PET-OMat, first guess at the structure, which DFT may not use (10 atoms): 13 s on 4 vCPUs (AMD EPYC).", "The learned potential PET-OMat, screening and relaxations of candidate slabs, 4 runs (at most 112 atoms): from 46 s (1 face) to 5.7 min (13 faces) on 16 vCPUs (AMD EPYC), summing to 8.8 min.", "Our DFT code, r²SCAN relaxation in a fixed cell, 5 runs (cell with vacuum): from 34 s (20 atoms, 81 k-points, 5 steps) to 2.4 min (30 atoms, 36 k-points, 5 steps) on 16 vCPUs (Intel Xeon), summing to 6.9 min.", "Our DFT code, r²SCAN single point, 9 runs: from 14 s (10 atoms, 1,372 k-points) to 1.8 min (30 atoms, 84 k-points, cell with vacuum) on 16 vCPUs, summing to 6.7 min.", "Together these used 6.0 vCPU-hours.", "These runs were for 5 cuts of its faces together."]}}